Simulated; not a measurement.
{"material": "amorphous La₀.₅Ti₀.₅O₁.₀₇N₀.₄₆ on GaN", "family": "amorphous insulators on GaN and silicon carbide", "design": {"channel": "GaN", "host": "La", "guest": "Ti", "share": 0.5, "nitrogen": 0.3}, "what": "one periodic stack of amorphous La₀.₅Ti₀.₅O₁.₀₇N₀.₄₆ and GaN(0001), with two interfaces", "formula": "Ga120La21Ti21H18N141O51", "method": "Quenched from the melt with the learned potential PET-MAD, and partly relaxed in r²SCAN with the channel's inner planes held. The barriers use this stack's line-up, HSE06 edges for the channel, and dielectric-dependent PBE0 edges for the vibrating glass. The channel is two mirrored halves, whose backs are capped with hydrogen and face each other across a gap.", "check_against_measurements": {"summary": "Barriers for holes were compared with 18 photoemission values from three groups, mostly of simple oxides on GaN. A change of insulator within one group's values was 0.63 eV off, against 1.03 eV for predicting no change, but among the metal oxides alone it was hardly better than predicting no change. Barriers for electrons failed the same check (1.6 eV off, no better than no change), and oxynitrides, the interface's own dipole and the other properties are unchecked.", "properties": {"barrier for holes": {"bar": "missed, with an error in a change of 0.63 eV, where 0.5 was allowed and predicting no change gives 1.03", "least_change_taken_as_resolved": "0.65 eV"}}, "failed": {"barrier for electrons": "an error in a change of 1.63 eV, against a bar of 0.50 and 1.60 for predicting no change"}}, "known_limit": "Against 12 measured cases on GaN and SiC, ten of this method's conduction edges were within about 0.8 eV, as often high as low. MgO's was about 3 eV too low, and that of an oxide of Al and Ti 1.5 eV too high. So a change in the barrier for electrons between insulators was no better than predicting none.", "caveats": ["By our own rule, a cell is partly crystallised if its cations' strongest Bragg peak is over half a perfect crystal's. Glassy ones have 0.15 to 0.4 of it, and some lie between.", "The hybrid's gaps of these glasses can miss those of real films by about 2 eV either way. Silica's is 9.9 eV against a measured 8.9 (Afanas'ev and Stesmans, 2000), and MgO's barriers on GaN are 2.3 eV for holes and 0.1 for electrons, against a measured 1.2 and 2.8 (Supardan and colleagues, 2019)."], "against_photoemission": "This very pair wasn't compared. In the check's La₂O₃ on GaN, the barrier for holes is 0.97 eV below one group's measured value. In the check's TiO₂ on GaN, the insulator's conduction edge over the channel's valence edge is 0.53 eV above one group's measured value, and the barrier for holes is 0.34 eV above one group's measured value. Nitrogen moves the valence edge, and this design may miss by another amount.", "quench_ps": 13.8, "partly_crystallised": false, "strongest_bragg_peak_of_the_cations": 0.182, "barriers_ev": {"electrons": 0.905, "holes": -0.244}, "r2scan_gap_at_one_k_point_ev": 1.401, "largest_force_left_ev_angstrom": 0.119, "structure_from_learned_potential": {"lattice_angstrom": [[9.567, 5.524, 0.0], [-9.567, 5.524, 0.0], [0.0, 0.0, 46.735]], "sites_fractional": [["Ga", 0.9997, 0.5011, 0.6039], ["Ga", 0.1745, 0.8383, 0.6015], ["Ga", 0.0002, 0.0012, 0.5992], ["Ga", 0.166, 0.3354, 0.5999], ["Ga", 0.3382, 0.6733, 0.6021], ["Ga", 0.3339, 0.1669, 0.5977], ["Ga", 0.498, 0.5011, 0.6025], ["Ga", 0.6636, 0.8318, 0.5994], ["Ga", 0.5036, 0.0053, 0.6003], ["Ga", 0.6663, 0.3374, 0.5991], ["Ga", 0.8311, 0.6649, 0.5995], ["Ga", 0.8339, 0.1639, 0.597], ["N", 0.1669, 0.667, 0.5888], ["N", 0.3356, 0.001, 0.5858], ["N", 0.1659, 0.1675, 0.5862], ["N", 0.3338, 0.5041, 0.588], ["N", 0.5008, 0.8369, 0.5862], ["N", 0.4983, 0.3372, 0.5858], ["N", 0.6644, 0.6651, 0.5865], ["N", 0.8328, 0.9956, 0.5853], ["N", 0.6685, 0.1701, 0.5859], ["N", 0.8374, 0.5026, 0.5869], ["N", 0.0028, 0.8336, 0.5881], ["N", 0.9998, 0.3368, 0.587], ["Ga", 0.1665, 0.6662, 0.5459], ["Ga", 0.3336, 0.9995, 0.5443], ["Ga", 0.1665, 0.167, 0.5443], ["Ga", 0.3342, 0.5011, 0.5455], ["Ga", 0.4997, 0.8336, 0.5447], ["Ga", 0.5001, 0.3347, 0.5444], ["Ga", 0.6659, 0.6659, 0.5447], ["Ga", 0.8331, 0.9988, 0.5439], ["Ga", 0.6661, 0.1668, 0.5443], ["Ga", 0.8347, 0.5003, 0.545], ["Ga", 0.0008, 0.8332, 0.5452], ["Ga", 0.0005, 0.335, 0.5449], ["N", 0.0, 0.5, 0.5311], ["N", 0.1667, 0.8333, 0.5311], ["N", 0.0, 0.0, 0.5311], ["N", 0.1667, 0.3333, 0.5311], ["N", 0.3333, 0.6667, 0.5311], ["N", 0.3333, 0.1667, 0.5311], ["N", 0.5, 0.5, 0.5311], ["N", 0.6667, 0.8333, 0.5311], ["N", 0.5, 0.0, 0.5311], ["N", 0.6667, 0.3333, 0.5311], ["N", 0.8333, 0.6667, 0.5311], ["N", 0.8333, 0.1667, 0.5311], ["Ga", 0.0, 0.5, 0.4892], ["Ga", 0.1667, 0.8333, 0.4892], ["Ga", 0.0, 0.0, 0.4892], ["Ga", 0.1667, 0.3333, 0.4892], ["Ga", 0.3333, 0.6667, 0.4892], ["Ga", 0.3333, 0.1667, 0.4892], ["Ga", 0.5, 0.5, 0.4892], ["Ga", 0.6667, 0.8333, 0.4892], ["Ga", 0.5, 0.0, 0.4892], ["Ga", 0.6667, 0.3333, 0.4892], ["Ga", 0.8333, 0.6667, 0.4892], ["Ga", 0.8333, 0.1667, 0.4892], ["N", 0.1667, 0.6667, 0.4755], ["N", 0.3333, 1.0, 0.4755], ["N", 0.1667, 0.1667, 0.4755], ["N", 0.3333, 0.5, 0.4755], ["N", 0.5, 0.8333, 0.4755], ["N", 0.5, 0.3333, 0.4755], ["N", 0.6667, 0.6667, 0.4755], ["N", 0.8333, 1.0, 0.4755], ["N", 0.6667, 0.1667, 0.4755], ["N", 0.8333, 0.5, 0.4755], ["N", 0.0, 0.8333, 0.4755], ["N", 1.0, 0.3333, 0.4755], ["Ga", 0.1667, 0.6667, 0.4336], ["Ga", 0.3333, 1.0, 0.4336], ["Ga", 0.1667, 0.1667, 0.4336], ["Ga", 0.3333, 0.5, 0.4336], ["Ga", 0.5, 0.8333, 0.4336], ["Ga", 0.5, 0.3333, 0.4336], ["Ga", 0.6667, 0.6667, 0.4336], ["Ga", 0.8333, 1.0, 0.4336], ["Ga", 0.6667, 0.1667, 0.4336], ["Ga", 0.8333, 0.5, 0.4336], ["Ga", 0.0, 0.8333, 0.4336], ["Ga", 1.0, 0.3333, 0.4336], ["N", 0.0, 0.5, 0.4199], ["N", 0.1667, 0.8333, 0.4199], ["N", 0.0, 0.0, 0.4199], ["N", 0.1667, 0.3333, 0.4199], ["N", 0.3333, 0.6667, 0.4199], ["N", 0.3333, 0.1667, 0.4199], ["N", 0.5, 0.5, 0.4199], ["N", 0.6667, 0.8333, 0.4199], ["N", 0.5, 0.0, 0.4199], ["N", 0.6667, 0.3333, 0.4199], ["N", 0.8333, 0.6667, 0.4199], ["N", 0.8333, 0.1667, 0.4199], ["Ga", 0.0, 0.5, 0.3781], ["Ga", 0.1667, 0.8333, 0.3781], ["Ga", 0.0, 0.0, 0.3781], ["Ga", 0.1667, 0.3333, 0.3781], ["Ga", 0.3333, 0.6667, 0.3781], ["Ga", 0.3333, 0.1667, 0.3781], ["Ga", 0.5, 0.5, 0.3781], ["Ga", 0.6667, 0.8333, 0.3781], ["Ga", 0.5, 0.0, 0.3781], ["Ga", 0.6667, 0.3333, 0.3781], ["Ga", 0.8333, 0.6667, 0.3781], ["Ga", 0.8333, 0.1667, 0.3781], ["N", 0.1667, 0.6667, 0.3644], ["N", 0.3333, 1.0, 0.3644], ["N", 0.1667, 0.1667, 0.3644], ["N", 0.3333, 0.5, 0.3644], ["N", 0.5, 0.8333, 0.3644], ["N", 0.5, 0.3333, 0.3644], ["N", 0.6667, 0.6667, 0.3644], ["N", 0.8333, 1.0, 0.3644], ["N", 0.6667, 0.1667, 0.3644], ["N", 0.8333, 0.5, 0.3644], ["N", 0.0, 0.8333, 0.3644], ["N", 1.0, 0.3333, 0.3644], ["H", 0.3333, 1.0, 0.3425], ["H", 0.1667, 0.1667, 0.3425], ["H", 0.3333, 0.5, 0.3425], ["H", 0.5, 0.8333, 0.3425], ["H", 0.6667, 0.6667, 0.3425], ["H", 0.6667, 0.1667, 0.3425], ["H", 0.8333, 0.5, 0.3425], ["H", 0.0, 0.8333, 0.3425], ["H", 1.0, 0.3333, 0.3425], ["Ga", 0.0006, 0.4969, 0.0017], ["Ga", 0.166, 0.8302, 1.0], ["Ga", 0.9967, 0.9958, 0.0022], ["Ga", 0.1662, 0.3319, 0.0015], ["Ga", 0.3317, 0.6604, 0.9985], ["Ga", 0.3279, 0.158, 0.9999], ["Ga", 0.4969, 0.4927, 0.9987], ["Ga", 0.6646, 0.8302, 0.008], ["Ga", 0.4945, 0.9962, 0.9999], ["Ga", 0.6638, 0.3283, 0.9987], ["Ga", 0.8376, 0.6647, 0.0013], ["Ga", 0.8325, 0.1692, 0.001], ["N", 0.1679, 0.6644, 0.014], ["N", 0.3304, 0.9957, 0.0147], ["N", 0.1632, 0.163, 0.0144], ["N", 0.3374, 0.5, 0.0141], ["N", 0.497, 0.8296, 0.0135], ["N", 0.4971, 0.3277, 0.0132], ["N", 0.6659, 0.662, 0.0128], ["N", 0.8304, 0.9997, 0.0143], ["N", 0.6619, 0.1622, 0.0135], ["N", 0.831, 0.4948, 0.014], ["N", 0.9996, 0.8304, 0.0148], ["N", 0.9995, 0.3302, 0.0151], ["Ga", 0.1671, 0.6667, 0.0555], ["Ga", 0.3327, 0.9997, 0.0558], ["Ga", 0.1672, 0.1669, 0.0559], ["Ga", 0.3343, 0.5006, 0.0556], ["Ga", 0.4971, 0.8328, 0.0562], ["Ga", 0.4997, 0.3323, 0.0551], ["Ga", 0.6662, 0.6636, 0.0562], ["Ga", 0.8349, 0.0021, 0.0568], ["Ga", 0.6657, 0.1665, 0.0554], ["Ga", 0.8329, 0.4984, 0.0557], ["Ga", 0.0008, 0.8328, 0.0561], ["Ga", 0.0005, 0.3334, 0.0563], ["N", 0.0, 0.5, 0.0693], ["N", 0.1667, 0.8333, 0.0693], ["N", 0.0, 0.0, 0.0693], ["N", 0.1667, 0.3333, 0.0693], ["N", 0.3333, 0.6667, 0.0693], ["N", 0.3333, 0.1667, 0.0693], ["N", 0.5, 0.5, 0.0693], ["N", 0.6667, 0.8333, 0.0693], ["N", 0.5, 0.0, 0.0693], ["N", 0.6667, 0.3333, 0.0693], ["N", 0.8333, 0.6667, 0.0693], ["N", 0.8333, 0.1667, 0.0693], ["Ga", 0.0, 0.5, 0.1111], ["Ga", 0.1667, 0.8333, 0.1111], ["Ga", 0.0, 0.0, 0.1111], ["Ga", 0.1667, 0.3333, 0.1111], ["Ga", 0.3333, 0.6667, 0.1111], ["Ga", 0.3333, 0.1667, 0.1111], ["Ga", 0.5, 0.5, 0.1111], ["Ga", 0.6667, 0.8333, 0.1111], ["Ga", 0.5, 0.0, 0.1111], ["Ga", 0.6667, 0.3333, 0.1111], ["Ga", 0.8333, 0.6667, 0.1111], ["Ga", 0.8333, 0.1667, 0.1111], ["N", 0.1667, 0.6667, 0.1248], ["N", 0.3333, 1.0, 0.1248], ["N", 0.1667, 0.1667, 0.1248], ["N", 0.3333, 0.5, 0.1248], ["N", 0.5, 0.8333, 0.1248], ["N", 0.5, 0.3333, 0.1248], ["N", 0.6667, 0.6667, 0.1248], ["N", 0.8333, 1.0, 0.1248], ["N", 0.6667, 0.1667, 0.1248], ["N", 0.8333, 0.5, 0.1248], ["N", 0.0, 0.8333, 0.1248], ["N", 1.0, 0.3333, 0.1248], ["Ga", 0.1667, 0.6667, 0.1667], ["Ga", 0.3333, 1.0, 0.1667], ["Ga", 0.1667, 0.1667, 0.1667], ["Ga", 0.3333, 0.5, 0.1667], ["Ga", 0.5, 0.8333, 0.1667], ["Ga", 0.5, 0.3333, 0.1667], ["Ga", 0.6667, 0.6667, 0.1667], ["Ga", 0.8333, 1.0, 0.1667], ["Ga", 0.6667, 0.1667, 0.1667], ["Ga", 0.8333, 0.5, 0.1667], ["Ga", 0.0, 0.8333, 0.1667], ["Ga", 1.0, 0.3333, 0.1667], ["N", 0.0, 0.5, 0.1804], ["N", 0.1667, 0.8333, 0.1804], ["N", 0.0, 0.0, 0.1804], ["N", 0.1667, 0.3333, 0.1804], ["N", 0.3333, 0.6667, 0.1804], ["N", 0.3333, 0.1667, 0.1804], ["N", 0.5, 0.5, 0.1804], ["N", 0.6667, 0.8333, 0.1804], ["N", 0.5, 0.0, 0.1804], ["N", 0.6667, 0.3333, 0.1804], ["N", 0.8333, 0.6667, 0.1804], ["N", 0.8333, 0.1667, 0.1804], ["Ga", 0.0, 0.5, 0.2223], ["Ga", 0.1667, 0.8333, 0.2223], ["Ga", 0.0, 0.0, 0.2223], ["Ga", 0.1667, 0.3333, 0.2223], ["Ga", 0.3333, 0.6667, 0.2223], ["Ga", 0.3333, 0.1667, 0.2223], ["Ga", 0.5, 0.5, 0.2223], ["Ga", 0.6667, 0.8333, 0.2223], ["Ga", 0.5, 0.0, 0.2223], ["Ga", 0.6667, 0.3333, 0.2223], ["Ga", 0.8333, 0.6667, 0.2223], ["Ga", 0.8333, 0.1667, 0.2223], ["N", 0.1667, 0.6667, 0.236], ["N", 0.3333, 1.0, 0.236], ["N", 0.1667, 0.1667, 0.236], ["N", 0.3333, 0.5, 0.236], ["N", 0.5, 0.8333, 0.236], ["N", 0.5, 0.3333, 0.236], ["N", 0.6667, 0.6667, 0.236], ["N", 0.8333, 1.0, 0.236], ["N", 0.6667, 0.1667, 0.236], ["N", 0.8333, 0.5, 0.236], ["N", 0.0, 0.8333, 0.236], ["N", 1.0, 0.3333, 0.236], ["H", 0.3333, 1.0, 0.2578], ["H", 0.1667, 0.1667, 0.2578], ["H", 0.3333, 0.5, 0.2578], ["H", 0.5, 0.8333, 0.2578], ["H", 0.6667, 0.6667, 0.2578], ["H", 0.6667, 0.1667, 0.2578], ["H", 0.8333, 0.5, 0.2578], ["H", 0.0, 0.8333, 0.2578], ["H", 1.0, 0.3333, 0.2578], ["N", 0.5101, 0.5029, 0.6442], ["Ti", 0.1865, 0.2751, 0.8931], ["La", 0.1839, 0.6238, 0.6767], ["O", 0.3238, 0.7646, 0.8515], ["Ti", 0.0097, 0.6965, 0.9335], ["O", 0.8601, 0.5078, 0.9188], ["O", 0.6542, 0.8542, 0.8248], ["La", 0.748, 0.091, 0.803], ["O", 0.626, 0.5529, 0.6949], ["O", 0.6556, 0.4433, 0.8224], ["Ti", 0.1586, 0.4833, 0.9411], ["O", 0.1789, 0.1919, 0.8596], ["N", 0.5977, 0.07, 0.8517], ["O", 0.304, 0.3037, 0.6809], ["Ti", 0.7501, 0.8929, 0.8598], ["O", 0.4096, 0.6374, 0.6957], ["O", 0.3131, 0.7205, 0.7867], ["O", 0.1749, 0.0446, 0.6886], ["O", 0.0062, 0.4837, 0.9622], ["La", 0.974, 0.3208, 0.7444], ["La", 0.8322, 0.971, 0.7258], ["O", 0.3575, 0.7041, 0.6418], ["N", 0.338, 0.1368, 0.7431], ["N", 0.3042, 0.14, 0.9592], ["Ti", 0.7613, 0.4158, 0.7922], ["O", 0.6466, 0.528, 0.9068], ["La", 0.0938, 0.9323, 0.853], ["O", 0.9618, 0.9636, 0.9633], ["O", 0.3085, 0.3201, 0.8133], ["Ti", 0.6692, 0.6632, 0.6579], ["O", 0.4174, 0.8992, 0.907], ["Ti", 0.1372, 0.3145, 0.8106], ["N", 0.1106, 0.1434, 0.9217], ["N", 0.857, 0.8185, 0.7544], ["La", 0.7915, 0.2825, 0.6644], ["N", 0.6706, 0.331, 0.9574], ["La", 0.49, 0.6076, 0.9055], ["O", 0.6776, 0.8366, 0.896], ["O", 0.1486, 0.3165, 0.6391], ["Ti", 0.8376, 0.3292, 0.9365], ["O", 0.0251, 0.7292, 0.7139], ["O", 0.4927, 0.5436, 0.8591], ["N", 0.8471, 0.8072, 0.8511], ["La", 0.3441, 0.616, 0.7468], ["O", 0.0773, 0.1181, 0.7393], ["La", 0.4316, 0.3083, 0.8524], ["O", 0.8131, 0.8382, 0.6839], ["Ti", 0.5004, 0.8662, 0.6626], ["N", 0.8878, 0.5939, 0.7804], ["Ti", 0.3106, 0.8043, 0.9409], ["Ti", 0.6965, 0.4999, 0.9421], ["La", 0.5632, 0.1473, 0.7287], ["O", 0.0225, 0.677, 0.8537], ["O", 0.1322, 0.5184, 0.7229], ["O", 0.8187, 0.6702, 0.64], ["Ti", 0.2474, 0.1938, 0.7189], ["O", 0.841, 0.3735, 0.8619], ["O", 0.982, 0.1519, 0.6854], ["La", 0.8543, 0.0506, 0.9244], ["O", 0.3396, 0.0454, 0.8701], ["O", 0.152, 0.6628, 0.918], ["La", 0.1009, 0.9096, 0.7542], ["O", 0.8386, 0.6516, 0.9614], ["O", 0.3389, 0.1646, 0.6377], ["N", 0.0195, 0.841, 0.9132], ["N", 0.1582, 0.8295, 0.9593], ["N", 0.4989, 0.0054, 0.6412], ["La", 0.4864, 0.134, 0.9254], ["La", 0.4438, 0.3584, 0.7722], ["O", 0.8568, 0.0883, 0.8714], ["Ti", 0.4221, 0.9376, 0.8673], ["O", 0.1981, 0.8615, 0.6417], ["O", 0.8264, 0.1312, 0.636], ["N", 0.3761, 0.8873, 0.6887], ["Ti", 0.361, 0.0126, 0.6639], ["O", 0.2435, 0.476, 0.9035], ["La", 0.0821, 0.5233, 0.8755], ["O", 0.6852, 0.9984, 0.6847], ["La", 0.4169, 0.6447, 0.8224], ["O", 0.9769, 0.1491, 0.8078], ["La", 0.1018, 0.6605, 0.8063], ["N", 0.6535, 0.3428, 0.6389], ["O", 0.1669, 0.4112, 0.7776], ["La", 0.8067, 0.566, 0.7295], ["N", 0.3266, 0.6612, 0.9576], ["Ti", 0.7559, 0.1896, 0.8723], ["O", 0.4601, 0.97, 0.9611], ["O", 0.9959, 0.0094, 0.6402], ["La", 0.7645, 0.7248, 0.7973], ["La", 0.0135, 0.8264, 0.6704], ["O", 0.8057, 0.3387, 0.7135], ["O", 0.5082, 0.4741, 0.9582], ["Ti", 0.805, 0.9806, 0.6582], ["Ti", 0.1083, 0.9852, 0.9408], ["O", 0.7345, 0.0833, 0.7541], ["O", 0.8342, 0.1832, 0.9619], ["N", 0.3612, 0.4088, 0.7306], ["N", 0.7136, 0.1833, 0.9112], ["Ti", 0.4296, 0.484, 0.6949], ["O", 0.9955, 0.4962, 0.6444], ["N", 0.6555, 0.823, 0.641], ["O", 0.5214, 0.6051, 0.7823], ["N", 0.3683, 0.3195, 0.9049], ["Ti", 0.4958, 0.3182, 0.6546], ["Ti", 0.3088, 0.2968, 0.9438], ["O", 0.1099, 0.875, 0.8049], ["O", 0.87, 0.3297, 0.7937], ["O", 0.1598, 0.4577, 0.835], ["O", 0.9932, 0.3409, 0.9159], ["Ti", 0.1242, 0.1782, 0.6621], ["La", 0.7894, 0.5718, 0.8661], ["N", 0.1955, 0.3632, 0.9619], ["O", 0.4954, 0.1957, 0.6848], ["N", 0.6446, 0.3455, 0.7611]]}, "structure_after_r2scan": {"lattice_angstrom": [[9.567, 5.524, 0.0], [-9.567, 5.524, 0.0], [0.0, 0.0, 46.735]], "sites_fractional": [["Ga", 0.0008, 0.5032, 0.6039], ["Ga", 0.1728, 0.8398, 0.6014], ["Ga", 0.9991, 0.0018, 0.5995], ["Ga", 0.1648, 0.335, 0.5997], ["Ga", 0.3364, 0.6736, 0.6028], ["Ga", 0.3351, 0.1693, 0.5981], ["Ga", 0.4973, 0.5013, 0.6015], ["Ga", 0.6625, 0.8325, 0.5993], ["Ga", 0.5016, 0.0056, 0.6004], ["Ga", 0.6668, 0.3379, 0.5994], ["Ga", 0.8302, 0.6661, 0.5991], ["Ga", 0.8326, 0.1645, 0.597], ["N", 0.167, 0.669, 0.5886], ["N", 0.3345, 0.0025, 0.5857], ["N", 0.1659, 0.1677, 0.5862], ["N", 0.3318, 0.5045, 0.5878], ["N", 0.4988, 0.8369, 0.5863], ["N", 0.4996, 0.3378, 0.5855], ["N", 0.6642, 0.6665, 0.5859], ["N", 0.8323, 0.9968, 0.5852], ["N", 0.6672, 0.1701, 0.5858], ["N", 0.8377, 0.5038, 0.5868], ["N", 0.0018, 0.8347, 0.5876], ["N", 0.9988, 0.3373, 0.5868], ["Ga", 0.1666, 0.6665, 0.5461], ["Ga", 0.3335, 0.9999, 0.5446], ["Ga", 0.1666, 0.1669, 0.5446], ["Ga", 0.3338, 0.5014, 0.5456], ["Ga", 0.4993, 0.8336, 0.545], ["Ga", 0.5003, 0.3346, 0.5445], ["Ga", 0.6659, 0.6663, 0.5447], ["Ga", 0.833, 0.9988, 0.5441], ["Ga", 0.6658, 0.1668, 0.5445], ["Ga", 0.8348, 0.5004, 0.5452], ["Ga", 0.0007, 0.8335, 0.5453], ["Ga", 0.0003, 0.3351, 0.5451], ["N", 0.0, 0.5, 0.5311], ["N", 0.1667, 0.8333, 0.5311], ["N", 0.0, 0.0, 0.5311], ["N", 0.1667, 0.3333, 0.5311], ["N", 0.3333, 0.6667, 0.5311], ["N", 0.3333, 0.1667, 0.5311], ["N", 0.5, 0.5, 0.5311], ["N", 0.6667, 0.8333, 0.5311], ["N", 0.5, 0.0, 0.5311], ["N", 0.6667, 0.3333, 0.5311], ["N", 0.8333, 0.6667, 0.5311], ["N", 0.8333, 0.1667, 0.5311], ["Ga", 0.0, 0.5, 0.4892], ["Ga", 0.1667, 0.8333, 0.4892], ["Ga", 0.0, 0.0, 0.4892], ["Ga", 0.1667, 0.3333, 0.4892], ["Ga", 0.3333, 0.6667, 0.4892], ["Ga", 0.3333, 0.1667, 0.4892], ["Ga", 0.5, 0.5, 0.4892], ["Ga", 0.6667, 0.8333, 0.4892], ["Ga", 0.5, 0.0, 0.4892], ["Ga", 0.6667, 0.3333, 0.4892], ["Ga", 0.8333, 0.6667, 0.4892], ["Ga", 0.8333, 0.1667, 0.4892], ["N", 0.1667, 0.6667, 0.4755], ["N", 0.3333, 1.0, 0.4755], ["N", 0.1667, 0.1667, 0.4755], ["N", 0.3333, 0.5, 0.4755], ["N", 0.5, 0.8333, 0.4755], ["N", 0.5, 0.3333, 0.4755], ["N", 0.6667, 0.6667, 0.4755], ["N", 0.8333, 1.0, 0.4755], ["N", 0.6667, 0.1667, 0.4755], ["N", 0.8333, 0.5, 0.4755], ["N", 0.0, 0.8333, 0.4755], ["N", 1.0, 0.3333, 0.4755], ["Ga", 0.1667, 0.6667, 0.4336], ["Ga", 0.3333, 1.0, 0.4336], ["Ga", 0.1667, 0.1667, 0.4336], ["Ga", 0.3333, 0.5, 0.4336], ["Ga", 0.5, 0.8333, 0.4336], ["Ga", 0.5, 0.3333, 0.4336], ["Ga", 0.6667, 0.6667, 0.4336], ["Ga", 0.8333, 1.0, 0.4336], ["Ga", 0.6667, 0.1667, 0.4336], ["Ga", 0.8333, 0.5, 0.4336], ["Ga", 0.0, 0.8333, 0.4336], ["Ga", 1.0, 0.3333, 0.4336], ["N", 0.0, 0.5, 0.4199], ["N", 0.1667, 0.8333, 0.4199], ["N", 0.0, 0.0, 0.4199], ["N", 0.1667, 0.3333, 0.4199], ["N", 0.3333, 0.6667, 0.4199], ["N", 0.3333, 0.1667, 0.4199], ["N", 0.5, 0.5, 0.4199], ["N", 0.6667, 0.8333, 0.4199], ["N", 0.5, 0.0, 0.4199], ["N", 0.6667, 0.3333, 0.4199], ["N", 0.8333, 0.6667, 0.4199], ["N", 0.8333, 0.1667, 0.4199], ["Ga", 0.0, 0.5, 0.3781], ["Ga", 0.1667, 0.8333, 0.3781], ["Ga", 0.0, 0.0, 0.3781], ["Ga", 0.1667, 0.3333, 0.3781], ["Ga", 0.3333, 0.6667, 0.3781], ["Ga", 0.3333, 0.1667, 0.3781], ["Ga", 0.5, 0.5, 0.3781], ["Ga", 0.6667, 0.8333, 0.3781], ["Ga", 0.5, 0.0, 0.3781], ["Ga", 0.6667, 0.3333, 0.3781], ["Ga", 0.8333, 0.6667, 0.3781], ["Ga", 0.8333, 0.1667, 0.3781], ["N", 0.1667, 0.6667, 0.3644], ["N", 0.3333, 1.0, 0.3644], ["N", 0.1667, 0.1667, 0.3644], ["N", 0.3333, 0.5, 0.3644], ["N", 0.5, 0.8333, 0.3644], ["N", 0.5, 0.3333, 0.3644], ["N", 0.6667, 0.6667, 0.3644], ["N", 0.8333, 1.0, 0.3644], ["N", 0.6667, 0.1667, 0.3644], ["N", 0.8333, 0.5, 0.3644], ["N", 0.0, 0.8333, 0.3644], ["N", 1.0, 0.3333, 0.3644], ["H", 0.3333, 1.0, 0.3425], ["H", 0.1667, 0.1667, 0.3425], ["H", 0.3333, 0.5, 0.3425], ["H", 0.5, 0.8333, 0.3425], ["H", 0.6667, 0.6667, 0.3425], ["H", 0.6667, 0.1667, 0.3425], ["H", 0.8333, 0.5, 0.3425], ["H", 0.0, 0.8333, 0.3425], ["H", 1.0, 0.3333, 0.3425], ["Ga", 0.0014, 0.4977, 0.0007], ["Ga", 0.167, 0.8309, 0.9998], ["Ga", 0.995, 0.9941, 0.0017], ["Ga", 0.1693, 0.3356, 0.0004], ["Ga", 0.3343, 0.6624, 0.9979], ["Ga", 0.3273, 0.1565, 0.9985], ["Ga", 0.5029, 0.4969, 0.9981], ["Ga", 0.6667, 0.8313, 0.0079], ["Ga", 0.496, 0.9975, 0.9996], ["Ga", 0.6659, 0.3288, 0.9987], ["Ga", 0.8391, 0.6656, 0.0003], ["Ga", 0.8342, 0.1702, 0.0007], ["N", 0.1692, 0.6646, 0.0137], ["N", 0.3317, 0.9963, 0.0145], ["N", 0.1629, 0.1635, 0.0135], ["N", 0.3411, 0.5021, 0.0137], ["N", 0.4989, 0.8311, 0.0134], ["N", 0.497, 0.3279, 0.0124], ["N", 0.67, 0.6647, 0.0134], ["N", 0.8318, 0.0014, 0.0145], ["N", 0.6637, 0.1626, 0.0136], ["N", 0.8329, 0.4958, 0.0139], ["N", 0.0008, 0.8306, 0.0148], ["N", 0.0018, 0.3323, 0.0147], ["Ga", 0.167, 0.6666, 0.0552], ["Ga", 0.3327, 0.9999, 0.0556], ["Ga", 0.1672, 0.167, 0.0552], ["Ga", 0.3348, 0.5009, 0.0551], ["Ga", 0.4971, 0.833, 0.056], ["Ga", 0.4993, 0.3321, 0.0545], ["Ga", 0.6668, 0.6638, 0.0561], ["Ga", 0.835, 0.0024, 0.0567], ["Ga", 0.6658, 0.1665, 0.0552], ["Ga", 0.8333, 0.4987, 0.0554], ["Ga", 0.0007, 0.8326, 0.0559], ["Ga", 0.0009, 0.3339, 0.0558], ["N", 0.0, 0.5, 0.0693], ["N", 0.1667, 0.8333, 0.0693], ["N", 0.0, 0.0, 0.0693], ["N", 0.1667, 0.3333, 0.0693], ["N", 0.3333, 0.6667, 0.0693], ["N", 0.3333, 0.1667, 0.0693], ["N", 0.5, 0.5, 0.0693], ["N", 0.6667, 0.8333, 0.0693], ["N", 0.5, 0.0, 0.0693], ["N", 0.6667, 0.3333, 0.0693], ["N", 0.8333, 0.6667, 0.0693], ["N", 0.8333, 0.1667, 0.0693], ["Ga", 0.0, 0.5, 0.1111], ["Ga", 0.1667, 0.8333, 0.1111], ["Ga", 0.0, 0.0, 0.1111], ["Ga", 0.1667, 0.3333, 0.1111], ["Ga", 0.3333, 0.6667, 0.1111], ["Ga", 0.3333, 0.1667, 0.1111], ["Ga", 0.5, 0.5, 0.1111], ["Ga", 0.6667, 0.8333, 0.1111], ["Ga", 0.5, 0.0, 0.1111], ["Ga", 0.6667, 0.3333, 0.1111], ["Ga", 0.8333, 0.6667, 0.1111], ["Ga", 0.8333, 0.1667, 0.1111], ["N", 0.1667, 0.6667, 0.1248], ["N", 0.3333, 1.0, 0.1248], ["N", 0.1667, 0.1667, 0.1248], ["N", 0.3333, 0.5, 0.1248], ["N", 0.5, 0.8333, 0.1248], ["N", 0.5, 0.3333, 0.1248], ["N", 0.6667, 0.6667, 0.1248], ["N", 0.8333, 1.0, 0.1248], ["N", 0.6667, 0.1667, 0.1248], ["N", 0.8333, 0.5, 0.1248], ["N", 0.0, 0.8333, 0.1248], ["N", 1.0, 0.3333, 0.1248], ["Ga", 0.1667, 0.6667, 0.1667], ["Ga", 0.3333, 1.0, 0.1667], ["Ga", 0.1667, 0.1667, 0.1667], ["Ga", 0.3333, 0.5, 0.1667], ["Ga", 0.5, 0.8333, 0.1667], ["Ga", 0.5, 0.3333, 0.1667], ["Ga", 0.6667, 0.6667, 0.1667], ["Ga", 0.8333, 1.0, 0.1667], ["Ga", 0.6667, 0.1667, 0.1667], ["Ga", 0.8333, 0.5, 0.1667], ["Ga", 0.0, 0.8333, 0.1667], ["Ga", 1.0, 0.3333, 0.1667], ["N", 0.0, 0.5, 0.1804], ["N", 0.1667, 0.8333, 0.1804], ["N", 0.0, 0.0, 0.1804], ["N", 0.1667, 0.3333, 0.1804], ["N", 0.3333, 0.6667, 0.1804], ["N", 0.3333, 0.1667, 0.1804], ["N", 0.5, 0.5, 0.1804], ["N", 0.6667, 0.8333, 0.1804], ["N", 0.5, 0.0, 0.1804], ["N", 0.6667, 0.3333, 0.1804], ["N", 0.8333, 0.6667, 0.1804], ["N", 0.8333, 0.1667, 0.1804], ["Ga", 0.0, 0.5, 0.2223], ["Ga", 0.1667, 0.8333, 0.2223], ["Ga", 0.0, 0.0, 0.2223], ["Ga", 0.1667, 0.3333, 0.2223], ["Ga", 0.3333, 0.6667, 0.2223], ["Ga", 0.3333, 0.1667, 0.2223], ["Ga", 0.5, 0.5, 0.2223], ["Ga", 0.6667, 0.8333, 0.2223], ["Ga", 0.5, 0.0, 0.2223], ["Ga", 0.6667, 0.3333, 0.2223], ["Ga", 0.8333, 0.6667, 0.2223], ["Ga", 0.8333, 0.1667, 0.2223], ["N", 0.1667, 0.6667, 0.236], ["N", 0.3333, 1.0, 0.236], ["N", 0.1667, 0.1667, 0.236], ["N", 0.3333, 0.5, 0.236], ["N", 0.5, 0.8333, 0.236], ["N", 0.5, 0.3333, 0.236], ["N", 0.6667, 0.6667, 0.236], ["N", 0.8333, 1.0, 0.236], ["N", 0.6667, 0.1667, 0.236], ["N", 0.8333, 0.5, 0.236], ["N", 0.0, 0.8333, 0.236], ["N", 1.0, 0.3333, 0.236], ["H", 0.3333, 1.0, 0.2578], ["H", 0.1667, 0.1667, 0.2578], ["H", 0.3333, 0.5, 0.2578], ["H", 0.5, 0.8333, 0.2578], ["H", 0.6667, 0.6667, 0.2578], ["H", 0.6667, 0.1667, 0.2578], ["H", 0.8333, 0.5, 0.2578], ["H", 0.0, 0.8333, 0.2578], ["H", 1.0, 0.3333, 0.2578], ["N", 0.5081, 0.5033, 0.6422], ["Ti", 0.1469, 0.2764, 0.8944], ["La", 0.1824, 0.6287, 0.6796], ["O", 0.3108, 0.7756, 0.8495], ["Ti", 0.0041, 0.681, 0.9341], ["O", 0.8641, 0.5018, 0.9173], ["O", 0.635, 0.8443, 0.8267], ["La", 0.7357, 0.0799, 0.8044], ["O", 0.6164, 0.5316, 0.6918], ["O", 0.6403, 0.4309, 0.8233], ["Ti", 0.1669, 0.4966, 0.9406], ["O", 0.1481, 0.213, 0.86], ["N", 0.586, 0.0724, 0.8529], ["O", 0.2913, 0.3053, 0.6815], ["Ti", 0.7201, 0.8645, 0.8626], ["O", 0.4029, 0.6287, 0.6982], ["O", 0.3058, 0.7122, 0.7872], ["O", 0.1785, 0.0466, 0.686], ["O", 0.0087, 0.4862, 0.9611], ["La", 0.9589, 0.3193, 0.747], ["La", 0.8232, 0.9674, 0.7259], ["O", 0.3519, 0.7047, 0.6423], ["N", 0.3277, 0.1209, 0.7438], ["N", 0.2937, 0.1251, 0.9584], ["Ti", 0.7522, 0.4098, 0.7934], ["O", 0.6127, 0.45, 0.9063], ["La", 0.0706, 0.9271, 0.8534], ["O", 0.9429, 0.9429, 0.9638], ["O", 0.3026, 0.329, 0.8167], ["Ti", 0.6624, 0.6632, 0.6571], ["O", 0.3977, 0.9123, 0.9065], ["Ti", 0.1243, 0.3106, 0.8135], ["N", 0.0853, 0.1215, 0.9214], ["N", 0.8404, 0.8058, 0.7534], ["La", 0.8042, 0.2903, 0.6652], ["N", 0.6754, 0.3261, 0.9578], ["La", 0.481, 0.581, 0.9114], ["O", 0.661, 0.8149, 0.9011], ["O", 0.1397, 0.3076, 0.6383], ["Ti", 0.839, 0.3181, 0.9356], ["O", 0.0164, 0.718, 0.7127], ["O", 0.5048, 0.5552, 0.8624], ["N", 0.8268, 0.793, 0.8523], ["La", 0.3348, 0.5969, 0.7493], ["O", 0.0701, 0.1045, 0.7375], ["La", 0.4127, 0.3079, 0.8563], ["O", 0.8011, 0.8309, 0.6839], ["Ti", 0.4949, 0.8712, 0.6625], ["N", 0.8802, 0.587, 0.781], ["Ti", 0.3112, 0.8126, 0.941], ["Ti", 0.6956, 0.488, 0.9418], ["La", 0.5586, 0.1428, 0.7286], ["O", 0.0064, 0.6761, 0.8535], ["O", 0.1243, 0.5075, 0.7238], ["O", 0.814, 0.6736, 0.6389], ["Ti", 0.246, 0.1871, 0.7193], ["O", 0.8363, 0.362, 0.8611], ["O", 0.9694, 0.1445, 0.6846], ["La", 0.83, 0.0238, 0.9258], ["O", 0.3209, 0.0525, 0.8667], ["O", 0.1549, 0.6641, 0.9185], ["La", 0.089, 0.9029, 0.7545], ["O", 0.8466, 0.6437, 0.9611], ["O", 0.3486, 0.1775, 0.6377], ["N", 0.0083, 0.8241, 0.9131], ["N", 0.1551, 0.8269, 0.9592], ["N", 0.491, 0.007, 0.6408], ["La", 0.4857, 0.1461, 0.9255], ["La", 0.4294, 0.3399, 0.7753], ["O", 0.8318, 0.0606, 0.8727], ["Ti", 0.4051, 0.9446, 0.8664], ["O", 0.1916, 0.8679, 0.6411], ["O", 0.8179, 0.129, 0.6357], ["N", 0.3705, 0.8903, 0.6883], ["Ti", 0.3537, 0.0178, 0.6643], ["O", 0.2414, 0.4917, 0.9026], ["La", 0.0714, 0.5281, 0.8755], ["O", 0.6787, 0.9989, 0.6847], ["La", 0.4049, 0.6347, 0.8244], ["O", 0.966, 0.1427, 0.8091], ["La", 0.1001, 0.6677, 0.8072], ["N", 0.6587, 0.3442, 0.6391], ["O", 0.1583, 0.394, 0.7786], ["La", 0.7944, 0.5621, 0.7302], ["N", 0.331, 0.6663, 0.9569], ["Ti", 0.7494, 0.1802, 0.8729], ["O", 0.4616, 0.9729, 0.9608], ["O", 0.9896, 0.007, 0.64], ["La", 0.754, 0.7179, 0.7974], ["La", 0.0055, 0.8239, 0.6705], ["O", 0.7981, 0.3339, 0.7138], ["O", 0.5488, 0.5096, 0.9591], ["Ti", 0.7988, 0.9813, 0.6587], ["Ti", 0.0891, 0.9599, 0.941], ["O", 0.7198, 0.0723, 0.7551], ["O", 0.8382, 0.1808, 0.9616], ["N", 0.3642, 0.3967, 0.7319], ["N", 0.7097, 0.1776, 0.9121], ["Ti", 0.4236, 0.4762, 0.6963], ["O", 0.0005, 0.5012, 0.6442], ["N", 0.6513, 0.8238, 0.6403], ["O", 0.5106, 0.5933, 0.7844], ["N", 0.333, 0.316, 0.9059], ["Ti", 0.5071, 0.3289, 0.6557], ["Ti", 0.2523, 0.2518, 0.9417], ["O", 0.092, 0.877, 0.8056], ["O", 0.8553, 0.3178, 0.7939], ["O", 0.1464, 0.4665, 0.8343], ["O", 0.996, 0.3282, 0.9133], ["Ti", 0.118, 0.1751, 0.6626], ["La", 0.7699, 0.5557, 0.8659], ["N", 0.199, 0.3705, 0.9609], ["O", 0.4884, 0.1975, 0.6855], ["N", 0.6369, 0.3434, 0.762]]}, "definitions": "The barrier for holes is the channel's valence edge less the insulator's, and that for electrons is the insulator's conduction edge less the channel's. By our own rule, the glass's valence edge passes over one filled level for every 20 anions, which in oxides usually puts it 0.2 to 0.7 eV under the highest, and with nitrogen can put it further. Its conduction edge passes over up to as many empty levels that are spread over fewer than ten atoms.", "run_times": ["r²SCAN and HSE06 on the channel's crystal (4 atoms): 11 s on 16 vCPUs (Intel Xeon).", "melt, quench and vibrations of the glass with PET-MAD, 6 runs (101 atoms): 1,423 to 3,233 s each on 4 vCPUs (AMD EPYC).", "r²SCAN relaxation of the glass in the DFT code, 6 runs (101 atoms): 284 to 689 s each on 16 vCPUs (AMD EPYC, Intel Xeon).", "levels of the glass in the DFT code, once with HSE06 and twice with dielectric-dependent PBE0, 6 runs (101 atoms): 313 to 1,144 s each on 16 vCPUs (AMD EPYC, Intel Xeon).", "melt and quench of the insulator on the channel with PET-MAD, 10 runs (282 atoms): 1,027 to 2,028 s each on 16 vCPUs (AMD EPYC).", "r²SCAN relaxation of the stack in the DFT code, 10 runs (372 atoms): 540 to 810 s each on 16 vCPUs (AMD EPYC, Intel Xeon)."]}